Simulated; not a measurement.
{"formula": "Pt2Te3Se", "space_group": "C2/m", "property": "band gap", "method": {"name": "HSE06, without phonons or spin–orbit coupling, but for the values that name the coupling", "program": "dft", "known_error": "In our tests HSE06 closed several narrow gaps, of up to 0.3 eV, and an optical one of 0.75 eV. A zero can also be false where the real crystal has a lower symmetry."}, "notes": ["The calculation keeps the crystal's symmetry, so it could miss a gap that needs orbitals or charges to order, or atoms to pair."], "structure": {"cell": {"a": 12.57, "b": 3.976, "c": 12.531, "beta": 113.6}, "sites": [["Pt", "4i", 0.1214, 0, 0.3727], ["Pt", "4i", 0.3753, 0, 0.1263], ["Te", "4i", 0.1109, 0, 0.7258], ["Te", "4i", 0.1429, 0, 0.0243], ["Te", "4i", 0.3549, 0, 0.4769], ["Se", "4i", 0.4014, 0, 0.7685]], "relaxed_in": "r²SCAN+rVV10", "starting_structure": "a calculated one from the Alexandria database"}, "values": {"band_gap_eV": 0.0, "band_gap_with_spin_orbit_eV": 0.0}, "ground_state": {"method": "r²SCAN+rVV10", "program": "dft", "energy_above_hull_meV_per_atom": 16, "band_gap_eV": 0.0, "band_gap_with_spin_orbit_eV": 0.0, "magnetic_order": "none"}, "notes_on_the_results": {"notes": ["When HSE06 is made self-consistent with spin–orbit coupling, there is still no gap."]}, "run_times": {"this_property": ["HSE06 single point with band energies (12 atoms, 64 k-points, bands at 10 k-points): 50 s on 16 vCPUs (AMD EPYC).", "HSE06 single point (12 atoms, 64 k-points): 34 s on 16 vCPUs (AMD EPYC).", "r²SCAN+SOC single point with band energies (12 atoms, 120 k-points, with a search for the band edges over many further k-points): 66 s on 16 vCPUs (AMD EPYC).", "HSE06+SOC single point with band energies (12 atoms, 64 k-points, bands at 4 k-points): 7.0 min on 16 vCPUs (AMD EPYC).", "r²SCAN single point (12 atoms, 36 k-points): 13 s on 4 vCPUs (Intel Xeon).", "r²SCAN single point (12 atoms, 320 k-points): 25 s on 16 vCPUs (Intel Xeon).", "r²SCAN single point with band energies (12 atoms, 180 k-points, bands at 236 k-points): 22 s on 16 vCPUs (AMD EPYC).", "Together these used 2.8 vCPU-hours."]}}